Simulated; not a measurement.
{"film": "amorphous In–Ga–Zn oxide (In:Ga:Zn = 2:3:1)", "defect": "none", "method": "Plane-wave PAW DFT in VASP 6.6.1, with the potentials In_d, Ga_d_GW, Zn, O and H, at 450 eV, in a periodic amorphous cell of about 72 metal atoms, made self-consistent at the one k-point (¼, ¼, ¼). Each run begins with a rough one in PBEsol, which in a charged cell gives a BRMIX warning, as it starts from neutral atoms. Every run is a single point at a structure that r²SCAN relaxed in our DFT code, in a cell that a learned potential had quenched. r²SCAN and LAK are meta-GGAs, and HSE06 is a screened hybrid. A shift is a core electron's binding energy, as XPS sees it, less its element's mean in the perfect cell. An initial-state shift has no hole, and is that of the depth of r²SCAN's 1s level, for the metals too. A shift with the hole comes from the cost in total energy of taking an electron from one atom's O 1s, In 3d, Ga 2p or Zn 2p shell and out of the cell, while the valence electrons relax, without spin, and the atoms and the other core electrons are held. That cost less the 1s level's depth is set against its mean over eight O, or two atoms of that metal, drawn at random from the perfect cell, and the difference is added to the initial-state shift. So a cell's drawn atoms of one element have the same mean shift in every method, and the methods' agreement on the metals is partly by construction. The crystals were relaxed in r²SCAN in VASP, and then run likewise. In, Ga and Zn count as bonded to O within 2.65, 2.35 and 2.5 Å, and to H within 2.45, 2.2 and 2.25, and H to O within 1.3.", "film's_making": "The film is modelled by 8 cubic, periodic and stoichiometric cells of 174 atoms, with no surface and no hydrogen of their own. A learned potential cooled each from a melt, at 10 K/ps from 1,900 to 700 K, at no pressure. r²SCAN relaxed the cells to zero pressure, though a cube keeps a shear stress of about 1 GPa, and aged them: it put a vacancy (neutral, and +2) or a proton at each O, or a hydride beside each metal atom, relaxed, undid that and relaxed again, and kept any form that was over 0.04 eV lower with no O–O or metal–metal bond. A wider search can still find lower ones. A sputtered or ALD film isn't made so, and its structure may differ.", "known_errors": "An initial-state shift can have the wrong sign beside a defect: in our first 450 or so defects, r²SCAN's hole added 0.4 to 1.0 eV at a hydroxyl, and took 0.3 to 1.0 eV from a metal with trapped electrons, 0.2 ± 0.1 from a hydride's metal and 0.1 ± 0.2 from an O beside a vacancy. Beside a charged defect that was alone, with no free carriers, the shifts would be roughly 0.2 eV higher for each positive charge and lower for each negative one, which can be 100% of them, and that isn't added. The few drawn atoms leave the zero of the shifts with a hole unsure by about 0.04 eV, or 8% of a shift of 0.5 eV. In five defects' cells, a cutoff of 600 eV or four k-points moved r²SCAN's shifts by at most 0.01 eV, or 2% of their mean size. Between gases, such shifts were within about 5% of those of PySCF with all electrons, though each metal had only two or three gases. No larger cell was tried, and no second code has repeated a film.", "lab_check": "Against hydroxyls' measured O 1s shifts in eight crystalline hydroxides and oxyhydroxides, r²SCAN's were 14% (0.16 eV) off on average, mostly too small, which passes our bar of 25%. LAK's and HSE06's were 12% off. In amorphous InGaZnO₄, ZnGa₂O₄ and ZnAl₂O₄, seven separations of O 1s from a metal's line, less the same in that metal's own oxide, were 92% (0.23 eV) off in r²SCAN, which misses that bar, though the sources themselves scatter by 0.1 to 0.3 eV. The shifts of metal–metal bonds in GaSe and InSe had the right sign and were 33% too small, but are too few for a test. No shift at a vacancy or a hydride was checked.", "summary_of": "XPS shifts", "density_g/cm³": 5.81, "cells": 8, "the Ga 2p shift of an atom drawn at random, with the hole, in eV": {"values": 16, "mean": {"r²SCAN": 0.09, "LAK": 0.09, "HSE06": 0.09}, "standard_deviation": {"r²SCAN": 0.28, "LAK": 0.28, "HSE06": 0.28}, "least": {"r²SCAN": -0.46, "LAK": -0.46, "HSE06": -0.47}, "most": {"r²SCAN": 0.5, "LAK": 0.48, "HSE06": 0.52}, "mean_by_the_atom's_neighbours,_or_for_a_hydroxyl's_H_by_its_O's": {"4 O (12 values)": {"r²SCAN": 0.07, "LAK": 0.06, "HSE06": 0.07}, "5 O (4 values)": {"r²SCAN": 0.15, "LAK": 0.17, "HSE06": 0.15}}}, "the In 3d shift of an atom drawn at random, with the hole, in eV": {"values": 16, "mean": {"r²SCAN": -0.09, "LAK": -0.09, "HSE06": -0.09}, "standard_deviation": {"r²SCAN": 0.24, "LAK": 0.26, "HSE06": 0.25}, "least": {"r²SCAN": -0.64, "LAK": -0.65, "HSE06": -0.65}, "most": {"r²SCAN": 0.3, "LAK": 0.32, "HSE06": 0.3}, "mean_by_the_atom's_neighbours,_or_for_a_hydroxyl's_H_by_its_O's": {"5 O (4 values)": {"r²SCAN": -0.16, "LAK": -0.17, "HSE06": -0.16}, "6 O (12 values)": {"r²SCAN": -0.07, "LAK": -0.07, "HSE06": -0.07}}}, "the O 1s shift of an atom drawn at random, with the hole, in eV": {"values": 64, "mean": {"r²SCAN": -0.01, "LAK": -0.01, "HSE06": -0.01}, "standard_deviation": {"r²SCAN": 0.44, "LAK": 0.45, "HSE06": 0.45}, "least": {"r²SCAN": -0.83, "LAK": -0.84, "HSE06": -0.83}, "most": {"r²SCAN": 0.89, "LAK": 0.91, "HSE06": 0.91}, "mean_by_the_atom's_neighbours,_or_for_a_hydroxyl's_H_by_its_O's": {"Ga2Zn (7 values)": {"r²SCAN": -0.06, "LAK": -0.06, "HSE06": -0.08}, "Ga2Zn2 (3 values)": {"r²SCAN": 0.34, "LAK": 0.32, "HSE06": 0.35}, "Ga3 (4 values)": {"r²SCAN": 0.66, "LAK": 0.67, "HSE06": 0.67}, "In2Ga (9 values)": {"r²SCAN": -0.26, "LAK": -0.26, "HSE06": -0.26}, "In2Ga2 (3 values)": {"r²SCAN": 0.51, "LAK": 0.52, "HSE06": 0.53}, "In2GaZn (6 values)": {"r²SCAN": -0.36, "LAK": -0.38, "HSE06": -0.37}, "InGa2 (13 values)": {"r²SCAN": 0.01, "LAK": 0.02, "HSE06": 0.01}, "InGa2Zn (4 values)": {"r²SCAN": 0.32, "LAK": 0.33, "HSE06": 0.32}, "InGaZn (3 values)": {"r²SCAN": 0.09, "LAK": 0.09, "HSE06": 0.09}}}, "the Zn 2p shift of an atom drawn at random, with the hole, in eV": {"values": 16, "mean": {"r²SCAN": 0.11, "LAK": 0.11, "HSE06": 0.11}, "standard_deviation": {"r²SCAN": 0.16, "LAK": 0.17, "HSE06": 0.17}, "least": {"r²SCAN": -0.2, "LAK": -0.24, "HSE06": -0.2}, "most": {"r²SCAN": 0.41, "LAK": 0.42, "HSE06": 0.42}, "mean_by_the_atom's_neighbours,_or_for_a_hydroxyl's_H_by_its_O's": {"4 O (12 values)": {"r²SCAN": 0.11, "LAK": 0.1, "HSE06": 0.11}, "5 O (4 values)": {"r²SCAN": 0.09, "LAK": 0.12, "HSE06": 0.09}}}, "the binding energy of O 1s less Ga 2p's, less the same in crystalline β-Ga₂O₃, in eV": {"values": 8, "mean": {"r²SCAN": -0.24, "LAK": -0.23, "HSE06": -0.24}, "standard_deviation": {"r²SCAN": 0.07, "LAK": 0.06, "HSE06": 0.07}, "least": {"r²SCAN": -0.36, "LAK": -0.35, "HSE06": -0.36}, "most": {"r²SCAN": -0.15, "LAK": -0.15, "HSE06": -0.14}}, "the binding energy of O 1s less In 3d's, less the same in crystalline In₂O₃, in eV": {"values": 8, "mean": {"r²SCAN": 0.18, "LAK": 0.19, "HSE06": 0.17}, "standard_deviation": {"r²SCAN": 0.09, "LAK": 0.09, "HSE06": 0.09}, "least": {"r²SCAN": 0.04, "LAK": 0.04, "HSE06": 0.04}, "most": {"r²SCAN": 0.29, "LAK": 0.3, "HSE06": 0.28}}, "the binding energy of O 1s less Zn 2p's, less the same in crystalline ZnO, in eV": {"values": 8, "mean": {"r²SCAN": -0.27, "LAK": -0.26, "HSE06": -0.23}, "standard_deviation": {"r²SCAN": 0.13, "LAK": 0.13, "HSE06": 0.13}, "least": {"r²SCAN": -0.47, "LAK": -0.47, "HSE06": -0.44}, "most": {"r²SCAN": -0.1, "LAK": -0.1, "HSE06": -0.06}}}